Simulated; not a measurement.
{"formula": "CsYbCoO3", "space_group": "Cmcm", "property": "refractive index and optical absorption", "method": {"name": "r²SCAN+U by independent particles, moved to HSE06's gap, without excitons, local fields, phonons or spin–orbit coupling", "program": "dft", "known_error": "We have no test on compounds of ytterbium, and in our tests on 54 other crystals with direct gaps over 1.2 eV, it missed the refractive index measured below the gap by 3% on average."}, "notes": ["Spin–orbit coupling, which is left out, splits a partly filled f shell, and may change the gap and this spectrum markedly.", "HSE06 can hold up moments and open a false gap in a compound that is really a metal, as many with one d electron or a mixed valence are.", "The onsets share the error of HSE06's gap. In our tests on 44 magnetic insulators of 3d metals, HSE06 missed the measured gap, mostly an edge of absorption, by 0.7 eV on average, and was usually too wide.", "The remaining notes are on the crystal's structure and ground state.", "r²SCAN binds trivalent Yb too weakly, by about 0.6 eV for each Yb atom beyond its usual error, and divalent YbCl₂ by 0.4, in our tests against measurement. It also puts Yb's filled 4f levels too high, which narrows the gap of a compound of divalent Yb or closes it.", "Beside the open 4f shell of trivalent Ce, Eu or Yb, the gap in r²SCAN+U usually opens at the 4f levels, and was 4 to 8 times too narrow in our tests on five oxides.", "r²SCAN+U can choose the wrong magnetic order, or give one to a crystal that really has none."], "caution": "Some of these results are doubtful; see the notes after them.", "values": {"refractive_index_at_long_wavelengths": 1.8, "electronic_permittivity": 3.26, "refractive_index_at_589_nm": 1.84, "refractive_index_at_589_nm_by_polarisation": {"along a": 1.89, "along b": 1.76, "along c": 1.85}, "birefringence_at_long_wavelengths": 0.11, "birefringence_at_589_nm": 0.128, "abbe_number": 31, "onset_of_direct_absorption_at_1_per_μm_eV": 3.64, "onset_above_band_gap_eV": 0.12, "onset_of_direct_absorption_at_10_per_μm_eV": 3.81, "direct_absorption_at_589_nm_per_μm": 0, "efficiency_of_an_ideal_solar_cell_0.5_μm_thick_by_direct_absorption_percent": 0.8}, "structure": {"cell": {"a": 3.525, "b": 13.249, "c": 9.089}, "sites": [["Cs", "4c", 0, 0.2753, 0.25], ["Yb", "4a", 0, 0, 0], ["Co", "4c", 0, 0.5484, 0.25], ["O", "4c", 0, 0.9724, 0.25], ["O", "8f", 0, 0.3994, 0.5522]], "relaxed_in": "r²SCAN+U (U = 2.3 eV on Co)", "starting_structure": "a calculated one from the Open Quantum Materials Database"}, "ground_state": {"method": "r²SCAN+U", "program": "dft", "energy_above_hull_meV_per_atom": 27, "magnetic_order": "antiferromagnetic"}, "notes_on_the_results": {"notes": ["The shift to HSE06's gap, of 3.03 eV, is probably set by d or f levels. It would then be false for the other transitions, and this spectrum far from the real one.", "Every transition is moved up by 3.03 eV, which makes the least direct gap 3.53 eV, as in HSE06. That is also its band gap, to within 0.02 eV.", "The transition across r²SCAN+U's least direct gap is forbidden or nearly so: its Kane energy 2|p|²/m is under 0.01 eV. No transition at that point up to 3.0 eV higher has a mean Kane energy of 1 eV.", "Some polarisation reaches 1 per μm at 3.60 eV, and at 3.71 eV all of them do, a spread of 0.12 eV. By axis, it is first reached at 3.68 eV along a, 3.71 eV along b and 3.60 eV along c.", "Up to 11 eV, the mean ε₂, smoothed by 0.1 eV, has peaks of 1.2 at 3.9 eV and 0.52 at 5.2 eV.", "The shift exceeds the gap that it corrects, so the strength of the absorption near the edge is uncertain. Where that absorption is strong, the index is uncertain too, even at long wavelengths. In a magnet one shift for all transitions is crude, and those within an ion's own shell, which colour many such crystals, are missing. Its magnetic order, with its orbitals, has less symmetry than the given structure, and so adds to any difference between polarisations. Domains, or warmth, would average that part out. r²SCAN+U misplaces the f levels of Yb, so the transitions from or to them are unreliable.", "The order of its spins splits polarisations that the given structure makes alike, so the spread of the onsets is unsure, and the birefringence may owe something to that order.", "The remaining notes are on the crystal's structure and ground state.", "The ground state's band edges weren't searched for again with spin–orbit coupling, so its gap with that may be too wide."]}, "run_times": {"this_property": ["HSE06 single point with band energies (24 atoms, 20 k-points, bands at 9 k-points, spin-polarised): 47 min on 16 vCPUs (Intel Xeon).", "r²SCAN+U single point with independent-particle optics, 2 runs (24 atoms, 96 k-points, spin-polarised): 95 s (1 k-point for the optics, 73 empty bands) and 1.7 h (125 empty bands, k·p interpolation between the k-points) on 16 vCPUs.", "Together these used 40 vCPU-hours."]}}